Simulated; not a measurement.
{"formula": "Ag2PbNiCl8", "space_group": "P2/m", "property": "relaxed structure and formation energy", "method": {"name": "r²SCAN+U+rVV10 (U = 2.4 eV on Ni)", "program": "dft", "known_error": "On oxides and halides with a U in our tests, it missed measured formation enthalpies by 0.03 eV per atom and volumes by 2% on average. Its competing phases and elements may have used any of our builds. Put on one zero, their energies agreed within 0.13 meV per atom in nine of ten, but about one magnetic run in fifty ended in another state."}, "notes": ["A learned potential took the relaxation's first steps, and DFT finished it. No distortion of lower symmetry was looked for, except any that an order of spins or orbitals brings, so the crystal may be unstable against one.", "The values with spin–orbit coupling rest on a further run, with no atom moved and the spins started along c. All the others leave it out. In our tests on four compounds of Pb, formation energies lay 0.12 eV per atom below measured enthalpies on average without the coupling, and 0.03 below with it.", "The hull is built from a list of measured and predicted phases of these elements, in the same method. Most of those were relaxed by a learned potential and then loosely by DFT, which in a few left the potential's cell as it was.", "The energies of the metals with a U, and of O₂, F₂ and Cl₂, each have a shift that is fitted to measured formation enthalpies.", "The states at the Fermi level are averaged over about 0.1 eV.", "A label such as Cl1 counts that element's sites, in the structure's order.", "The formation energy is relative to fcc Ag, fcc Pb, Ni's fitted energy and Cl₂'s fitted energy.", "Our list of phases has no other structure of this formula, so none was compared.", "r²SCAN+U+rVV10 can choose the wrong magnetic order, or give one to a crystal that really has none."], "caution": "Some of these results are doubtful; see the notes after them.", "values": {"formation_energy_eV_per_atom": -0.78, "energy_above_hull_meV_per_atom": 72, "band_gap_eV": 0.0, "states_at_fermi_level_per_eV_per_atom": 0.44, "unenhanced_sommerfeld_coefficient_mJ_per_K2_per_mol_of_atoms": 1.03, "density_g_per_cm3": 4.4, "volume_Å3_per_atom": 24.05, "magnetic_order": "antiferromagnetic", "kind_of_order_is_decided_in_this_method": false, "net_moment_μB_per_formula_unit": 0.0, "formation_energy_with_spin_orbit_eV_per_atom": -0.756, "band_gap_with_spin_orbit_eV": 0.0, "states_at_fermi_level_with_spin_orbit_per_eV_per_atom": 0.46, "dimensions_of_bonding": 3, "is_polar": false, "nearest_neighbours_Å": {"Ni–Cl": 2.39, "Ag–Cl": 2.53, "Pb–Cl": 2.72}, "neighbours": {"Ag": "6 Cl (2 at 2.53, 2 at 2.55 and 2 at 2.86 Å) [AgCl₆ octahedron, uneven bonds, angles 76 to 96°]", "Pb": "6 Cl (4 at 2.72 and 2 at 2.74 Å) [PbCl₆ octahedron, angles 79 to 101°]", "Ni": "6 Cl (4 at 2.39 and 2 at 2.49 Å) [NiCl₆ octahedron]", "Cl1": "2 Ag at 2.55 Å and 1 Pb at 2.74 Å", "Cl2": "1 Ni at 2.49 Å and 2 Ag at 2.53 Å", "Cl3": "1 Ni at 2.39 Å, 1 Pb at 2.72 Å and 1 Ag at 2.86 Å"}, "shortest_distances_of_other_pairs_Å": {"Ag–Ag": 3.5, "Pb–Ni": 3.76}, "lowest_mixture_of_other_formulas": [{"formula": "Ag3Cl5", "space_group": "C2/m", "share_of_atoms": 0.444, "formation_energy_eV_per_atom": -0.551, "structure_is_by_analogy": true}, {"formula": "NiCl2", "space_group": "R-3m", "share_of_atoms": 0.25, "formation_energy_eV_per_atom": -1.039, "structure_is_from": "the Materials Project"}, {"formula": "PbCl2", "space_group": "Pnma", "share_of_atoms": 0.25, "formation_energy_eV_per_atom": -1.389, "structure_is_from": "the Materials Project"}, {"formula": "Cl2", "share_of_atoms": 0.056}], "energy_above_that_mixture_meV_per_atom": 72}, "structure": {"cell": {"a": 6.007, "b": 7.522, "c": 6.4, "beta": 93.59}, "sites": [["Ag", "2i", 0, 0.2677, 0], ["Pb", "1g", 0.5, 0, 0.5], ["Ni", "1h", 0.5, 0.5, 0.5], ["Cl", "2m", 0.2223, 0, 0.143], ["Cl", "2n", 0.2567, 0.5, 0.1703], ["Cl", "4o", 0.2694, 0.2805, 0.6476]], "relaxed_in": "r²SCAN+U+rVV10 (U = 2.4 eV on Ni)", "before_relaxation": {"source": "a calculated one from the Alexandria database", "space_group": "P2/m", "cell": {"a": 6.458, "b": 7.761, "c": 6.638, "beta": 94.82}, "sites": [["Ag", "2i", 0, 0.2658, 0], ["Pb", "1g", 0.5, 0, 0.5], ["Ni", "1h", 0.5, 0.5, 0.5], ["Cl", "2m", 0.1929, 0, 0.1608], ["Cl", "2n", 0.2068, 0.5, 0.1893], ["Cl", "4o", 0.3198, 0.3038, 0.6565]]}}, "notes_on_the_results": {"notes": ["Through its 6 Cl, Ag shares edges with 2 Ag, and corners with 4 Pb and 4 Ni. Through its 6 Cl, Pb shares edges with 2 Ni, and corners with 8 Ag. Through its 6 Cl, Ni shares edges with 2 Pb, and corners with 8 Ag.", "The crystal's strongest bonds, judged by their lengths, formed layers before its relaxation, and now form a three-dimensional network. A bond that joins them, Ag–Cl, has shortened from 3.22 to 2.86 Å.", "The magnetic order is undecided, since the lowest states are too close to rank with confidence.", "Occupations of the d shells' natural orbitals, out of 1 for each spin, with U = 2.4 eV on Ni: Ni, majority 1.00 × 4, 0.99 and minority 1.00 × 2, 0.99, 0.19, 0.16.", "The electrons with a U may settle in several states, and this is the lowest that a search found in this cell.", "The crystal comes out as a metal with its U, which suits insulators: a U favours moments, and an order of charges or orbitals that would open a gap can be missed."]}, "run_times": {"relaxation_and_ground_state": ["The learned potential PET-OMat, first guess at the structure, which DFT may not use (12 atoms): 6 s on 4 vCPUs (AMD EPYC).", "r²SCAN+U+rVV10 single point, 3 runs (12 atoms): from 14 s (72 k-points, light settings) to 34 s (36 k-points, spin-polarised) on 4 vCPUs (Intel Xeon), summing to 68 s.", "r²SCAN+U+rVV10 single point, 34 runs (spin-polarised): from 5 s (12 atoms, 72 k-points, light settings) to 88 s (24 atoms, 160 k-points) on 16 vCPUs, summing to 13 min.", "r²SCAN+U+rVV10 search for the lowest filling of the orbitals, 2 runs (spin-polarised, light settings): 63 s (12 atoms, 8 k-points) and 85 s (24 atoms, 4 k-points) on 4 vCPUs (Intel Xeon).", "r²SCAN+U+rVV10 relaxation, 4 runs (spin-polarised): from 47 s (12 atoms, 120 k-points, 11 steps) to 67 s (24 atoms, 72 k-points, 10 steps) on 16 vCPUs, summing to 3.6 min.", "r²SCAN+U+rVV10 single point with band energies (24 atoms, 160 k-points, bands at 120 k-points, spin-polarised): 48 s on 16 vCPUs (AMD EPYC).", "r²SCAN+U+rVV10 single point with density of states (24 atoms, 36 k-points, 288-point k-mesh for the density of states, spin-polarised): 1.7 min on 16 vCPUs (Intel Xeon).", "r²SCAN+U+rVV10+SOC single point with density of states (24 atoms, 36 k-points, 288-point k-mesh for the density of states): 4.0 min on 16 vCPUs (Intel Xeon).", "Together these used 6.5 vCPU-hours."]}}